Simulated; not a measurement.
{"formula": "Rb4SnS4", "space_group": "P-43n", "property": "refractive index and optical absorption", "method": {"name": "r²SCAN+rVV10 by independent particles, moved to HSE06's gap, without excitons, local fields, phonons or spin–orbit coupling", "program": "dft", "known_error": "In our tests on 54 crystals with direct gaps over 1.2 eV, it missed the refractive index measured below the gap by 3% on average, while Abbe numbers were about a quarter too high, and absorption near the edge was often only half the measured."}, "notes": ["The onsets share the error of HSE06's gap. In our tests on 150 semiconductors to which it gave 1 to 4 eV, HSE06 missed the measured gap by 0.3 eV on average, and was up to about 1 eV too narrow in ionic ones.", "The remaining notes are on the crystal's structure and ground state.", "The gap in r²SCAN+rVV10 is typically 20 to 30% too narrow, by our tests."], "caution": "The crystal's structure or ground state is in some doubt; see the notes after the results.", "structure": {"cell": {"a": 13.425}, "sites": [["Rb", "8e", 0.1534, 0.1534, 0.1534], ["Rb", "24i", 0.085, 0.3475, 0.8629], ["Sn", "2a", 0, 0, 0], ["Sn", "6c", 0.25, 0.5, 0], ["S", "8e", 0.3971, 0.3971, 0.3971], ["S", "24i", 0.0994, 0.3474, 0.612]], "relaxed_in": "r²SCAN+rVV10", "starting_structure": "a measured one from the Crystallography Open Database"}, "values": {"refractive_index_at_long_wavelengths": 1.88, "electronic_permittivity": 3.54, "refractive_index_at_589_nm": 1.95, "abbe_number": 19, "onset_of_direct_absorption_at_1_per_μm_eV": 3.84, "onset_above_band_gap_eV": 0.17, "onset_of_direct_absorption_at_10_per_μm_eV": 4.15, "direct_absorption_at_589_nm_per_μm": 0, "efficiency_of_an_ideal_solar_cell_0.5_μm_thick_by_direct_absorption_percent": 0.3}, "ground_state": {"method": "r²SCAN+rVV10", "program": "dft", "energy_above_hull_meV_per_atom": 0, "magnetic_order": "none"}, "notes_on_the_results": {"notes": ["Every transition is moved up by 0.67 eV, which makes the least direct gap 3.67 eV, as in HSE06. That is also its band gap.", "The transition across r²SCAN+rVV10's least direct gap, at Γ, is forbidden or nearly so: its Kane energy 2|p|²/m is under 0.01 eV. The first transition at that point whose mean Kane energy is 1 eV or more lies 0.20 eV higher.", "Up to 11 eV, the mean ε₂, smoothed by 0.1 eV, has peaks of 2.2 at 4.6 eV, 9.4 at 6.4 eV, 4.2 at 8.0 eV and 3.1 at 9.1 eV.", "The remaining notes are on the crystal's structure and ground state.", "Learned potentials relaxed some other structures of this formula and put them higher, and DFT didn't calculate them, so one may still be lower."]}, "run_times": {"this_property": ["HSE06 single point (72 atoms, 4 k-points): 90 s on 32 vCPUs (Intel Xeon).", "r²SCAN+rVV10 single point with independent-particle optics (72 atoms, 3×3×3 k-mesh, 707 bands, k·p interpolation between the k-points): 99 s on 16 vCPUs (AMD EPYC).", "r²SCAN+rVV10 single point with independent-particle optics (72 atoms, 3×3×3 k-mesh, 1 k-point for the optics, 166 empty bands): 2.7 min on 16 vCPUs (Intel Xeon).", "Together these used 2.0 vCPU-hours."]}}